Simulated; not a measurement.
{"formula": "HgZnNiF6", "space_group": "P-31c", "property": "relaxed structure and formation energy", "method": {"name": "r²SCAN+U (U = 2.4 eV on Ni)", "program": "dft", "known_error": "On oxides and halides with a U in our tests, it missed measured formation enthalpies by 0.03 eV per atom and volumes by 1% on average. Its competing phases and elements may have used any of our builds. Put on one zero, their energies agreed within 0.13 meV per atom in nine of ten, but about one magnetic run in fifty ended in another state."}, "notes": ["A learned potential took the relaxation's first steps, and DFT finished it. No distortion of lower symmetry was looked for, except any that an order of spins or orbitals brings, so the crystal may be unstable against one.", "The values with spin–orbit coupling rest on a further run, with no atom moved and the spins started along c. All the others leave it out.", "The hull is built from a list of measured and predicted phases of these elements, in the same method. Most of those were relaxed by a learned potential and then loosely by DFT, which in a few left the potential's cell as it was.", "The energies of the metals with a U, and of O₂, F₂ and Cl₂, each have a shift that is fitted to measured formation enthalpies.", "In our tests on fluorides of Cr and Co, the method favoured the metal's higher valence by about 0.2 eV per metal atom, which bears on the energy above the hull.", "Our list of phases has no other structure of this formula, so none was compared.", "In our tests on five chlorides and bromides, the gap in r²SCAN with a U was up to 1.5 eV too narrow. We have tested no fluoride, whose gap may be several eV too narrow.", "r²SCAN+U can choose the wrong magnetic order, or give one to a crystal that really has none."], "caution": "Some of these results are doubtful; see the notes after them.", "structure": {"cell": {"a": 5.277, "c": 9.729}, "sites": [["Hg", "2b", 0, 0, 0], ["Zn", "2c", "1/3", "2/3", 0.25], ["Ni", "2d", "2/3", "1/3", 0.25], ["F", "12i", 0.0032, 0.3599, 0.6384]], "relaxed_in": "r²SCAN+U (U = 2.4 eV on Ni)", "before_relaxation": {"source": "a calculated one from the Alexandria database", "space_group": "P-31c", "cell": {"a": 5.373, "c": 9.819}, "sites": [["Hg", "2b", 0, 0, 0], ["Zn", "2c", "1/3", "2/3", 0.25], ["Ni", "2d", "2/3", "1/3", 0.25], ["F", "12i", 0.0049, 0.3608, 0.6385]]}}, "values": {"formation_energy_eV_per_atom": -2.159, "energy_above_hull_meV_per_atom": 22, "band_gap_eV": 2.5, "gap_is_direct": false, "least_direct_gap_eV": 2.55, "density_g_per_cm3": 6.21, "volume_Å3_per_atom": 13.03, "magnetic_order": "antiferromagnetic", "kind_of_order_is_decided_in_this_method": false, "net_moment_μB_per_formula_unit": 0.0, "formation_energy_with_spin_orbit_eV_per_atom": -2.15, "band_gap_with_spin_orbit_eV": 2.45, "dimensions_of_bonding": 3, "is_polar": false, "nearest_neighbours_Å": {"Ni–F": 2.0, "Zn–F": 2.03, "Hg–F": 2.32}, "neighbours": {"Hg": "6 F at 2.32 Å [HgF₆ octahedron]", "Zn": "6 F at 2.03 Å [ZnF₆ octahedron, angles 81 to 94°]", "Ni": "6 F at 2.00 Å [NiF₆ octahedron, angles 82 to 93°]", "F": "1 Ni at 2.00 Å, 1 Zn at 2.03 Å (Ni–F–Zn 98°) and 1 Hg at 2.32 Å"}, "shortest_distances_of_other_pairs_Å": {"Zn–Ni": 3.05, "Hg–Zn": 3.9, "Hg–Ni": 3.9}, "lowest_mixture_of_other_formulas": [{"formula": "HgF2", "space_group": "Fm-3m", "share_of_atoms": 0.333, "formation_energy_eV_per_atom": -1.628, "structure_is_from": "the Materials Project"}, {"formula": "NiF2", "space_group": "P4_2/mnm", "share_of_atoms": 0.333, "formation_energy_eV_per_atom": -2.309, "structure_is_from": "the Materials Project"}, {"formula": "ZnF2", "space_group": "P4_2/mnm", "share_of_atoms": 0.333, "formation_energy_eV_per_atom": -2.605, "structure_is_from": "the Materials Project"}], "energy_above_that_mixture_meV_per_atom": 22}, "notes_on_the_results": {"notes": ["The lowest orders that were compared lie within 1 meV per magnetic atom of each other, so in this method the crystal would order only below about 10 K, if at all, unless other pairs of spins couple more strongly.", "Through its 6 F, Hg shares corners with 6 Zn and 6 Ni. Through its 6 F, Zn shares edges with 3 Ni, and corners with 6 Hg. Through its 6 F, Ni shares edges with 3 Zn, and corners with 6 Hg.", "The formation energy is relative to solid Hg, hcp Zn, Ni's fitted energy and F₂'s fitted energy.", "The magnetic order is undecided, since the lowest states are too close to rank with confidence.", "The gap depends on the order: in r²SCAN+U and on the same k-points, another state, with a net moment of 2.0 μB per formula unit, has a gap that is 0.05 eV narrower.", "Occupations of the d shells' natural orbitals, out of 1 for each spin, with U = 2.4 eV on Ni: Ni, majority 1.00 × 5 and minority 1.00 × 3, 0.10 × 2.", "The band gap is indirect, from a point near k = (0, 0, 0.33) to Γ. At their nearest, the two edges' k-points lie 0.22 Å⁻¹ apart. The least direct gap lies at Γ. Here k is in the reciprocal axes of the conventional cell."]}, "run_times": {"relaxation_and_ground_state": ["The learned potential PET-OMat, first guess at the structure, which DFT may not use (18 atoms): 10 s on 4 vCPUs (Intel Xeon).", "r²SCAN+U single point, 5 runs: from 9 s (18 atoms, 32 k-points, light settings) to 24 s (36 atoms, 16 k-points, spin-polarised, light settings) on 4 vCPUs (Intel Xeon), summing to 85 s.", "r²SCAN+U single point, 5 runs (spin-polarised): from 5 s (36 atoms, 16 k-points, light settings) to 16 s (18 atoms, 196 k-points) on 16 vCPUs, summing to 57 s.", "r²SCAN+U relaxation (18 atoms, 48 k-points, spin-polarised, 7 steps): 10 s on 16 vCPUs (AMD EPYC).", "r²SCAN+U single point with band energies, 2 runs (18 atoms, 196 k-points, spin-polarised): 13 s (bands at 52 k-points) and 17 s (bands at 9 k-points) on 16 vCPUs.", "r²SCAN+U single point with band energies (18 atoms, 32 k-points, bands at 8 k-points, spin-polarised): 26 s on 4 vCPUs (Intel Xeon).", "r²SCAN+U+SOC single point with band energies (18 atoms, 32 k-points, bands at 8 k-points): 19 s on 16 vCPUs (Intel Xeon).", "Together these used 39 vCPU-minutes."]}}